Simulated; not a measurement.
{"film": "amorphous In–Ga–Zn oxide (In:Ga:Zn = 2:1:2)", "defect": "one added H", "series": "Added H atoms in amorphous In–Ga–Zn oxide (In:Ga:Zn = 2:1:2), from site to site", "method": "Plane-wave PAW DFT in our DFT code, at the one k-point (¼, ¼, ¼) and at the film's own fixed lattice. r²SCAN found the structures, with the middle of a smooth cutoff at 330 eV in the searches and then at 540 eV. HSE06, DD-PBE0 and HISS are single points at those structures, at 510 eV. DD-PBE0 has 1/ε∞ = 0.265 of exact exchange, by the film's calculated ε∞, and HISS is a double range-separated hybrid. An even number of electrons was relaxed without spin, and then tested for a lower magnetic state in r²SCAN, but in the hybrids only at saddles with a narrow gap. \"HSE06, relaxed\" is no single point, but has each structure converged again in HSE06. At each charge DFT relaxed starting structures about the site, and for a full shell that stayed there a learned potential proposed more. The lowest form at the site was taken, which needn't be the lowest in the cell. Where hops were searched, it then settled, step by step, into any lower minimum that it reaches with its electrons kept, either over less than 0.2 eV or, if that minimum is no hop away, by a way no higher than its lowest hop. Values are for the settled form unless they say otherwise. H was searched throughout one sphere, of radius 3.5 Å about an O, so its forms lie at different places. At +1 it's a hydroxyl. At −1 it was searched as H⁻ on metal, and separately as a hydroxyl beside two electrons that metals trap within 4.2 Å of the H, and a level takes the lower of those in each method unless it says otherwise. That second search mostly began by drawing two metals together as the O between them made way. It had no learned potential, hops or settling, so how fast its form arises is unknown, and charge 0 wasn't started from it. A formation energy has the Fermi level at the conduction edge, counts O from ½O₂ and H from ½H₂ at rest, and has Kumagai and Oba's correction for a charge's images. A level (q/q′) is the Fermi level at which those charges tie. Levels are counted from the same method's conduction edge in the perfect cell, with its atoms at rest, so a negative one is in the gap and a positive one in the band. That edge is at Γ, from a 2×2×2 mesh. Electrons that spread over more than a quarter of the atoms are the band's, and give no value. Atoms' shares and charges, lengths and harmonic wavenumbers are r²SCAN's. A free energy adds the ideal gas and three modes for each atom that comes or goes, and no other change in the film's vibrations or edges. To see whether the glass itself had relaxed, each full shell's form was undone, with any missing O put back in the best of up to 25 holes. A form one hop away wasn't, and may include such a gain. It's the end of one of the lowest few hops, and others may end lower. In, Ga and Zn count as bonded to O within 2.65, 2.35 and 2.5 Å, and to H within 2.45, 2.2 and 2.25. A bond to O is broken or made if it passes that by 0.15 Å on both sides. Coordinates are in Å from the O, the vacant site, the H or the middle of two H.", "film's_making": "The film is modelled by 7 cubic, periodic and stoichiometric cells of 161 atoms, with no surface and no hydrogen of their own. A learned potential cooled each from a melt, at 10 K/ps from 1,900 to 700 K, at no pressure. 1 more of this film's cells was dropped for beginning to crystallise. r²SCAN relaxed the cells to zero pressure, though a cube keeps a shear stress of about 1 GPa, and aged them: it put a vacancy (neutral, and +2) or a proton at each O, or a hydride beside each metal atom, relaxed, undid that and relaxed again, and kept any form that was over 0.04 eV lower with no O–O or metal–metal bond. A wider search can still find lower ones. A sputtered or ALD film isn't made so, and its structure may differ.", "known_errors": "At 34 sites r²SCAN's search was repeated with twice the effort and another seed. Of their 60 forms, 49 kept their energy within 0.05 eV. Seven came out lower, by up to 0.4 eV (about 30% of r²SCAN's gap), and four higher, by up to 0.75. Forms in five compositions were relaxed again in cells eight times as large, in r²SCAN at the lower cutoff and with no new search. Some bare vacancies then gave their electrons to the band, and fell by 0.4 to 1.5 eV (30% of r²SCAN's gap or more), so the small cell can hold forms that a film wouldn't. They were all three neutral ones whose filled level lay within 0.3 eV of the conduction edge, three of 13 from there to 0.7, and seven of nine at +1 within 0.6, but none of 13 deeper forms. With electrons kept at the defect, 39 levels moved by 0.05 eV (root mean square; 4% of that gap), and 81 formation energies by 0.06, but 20 others, in which more than five atoms move over 0.5 Å, by 0.18 (15%). At the same structures, 16 r²SCAN levels differed in VASP by 0.04 eV, and 40 formation energies by 0.07 (root mean squares; 3 and 5% of the gap). From each method's conduction edge, 29 levels lay on average 0.57 eV higher in r²SCAN than in the RPA with G₀W₀'s edge, and 0.40 higher in HSE06 (19 and 14% of G₀W₀'s gap). DD-PBE0's and HISS's differed from the RPA's by 2 and 5% of it (root mean squares), though their gaps are 17% wider. Those tests were made before the hydroxyl was searched at −1. With about twice the starts its energy stayed within 0.05 eV at 17 of 24 sites, fell at six, by up to 0.3 eV (about 25% of r²SCAN's gap), and rose at one, by 0.4. A site then also starts from the whole cell's other minima, which lowered about one in eight, by a median of 0.3 eV and up to 1.2. Others may be missed by as much. In cells eight times as large, 20 forms with two electrons trapped beside one H were relaxed again too. Five of the nine whose filled level lay over r²SCAN's conduction edge or within 0.3 eV of it gave them to the band, but none of 11 deeper ones. With their electrons kept, their levels moved by 0.05 eV (root mean square; 3% of r²SCAN's gap). With the hydroxyl, 13 r²SCAN levels differed in VASP by 0.02 eV (2% of the gap), and 11 lay on average 0.57 eV over the RPA's, HSE06's 0.36 over, DD-PBE0's 0.04 under and HISS's 0.06 over (19, 12, 1 and 2% of G₀W₀'s gap). The correction for images puts its whole charge at the H, which by a model of two point charges lowers its level by about 0.02 eV.", "lab_check": "We found no measured thermodynamic level or formation energy of this defect in an amorphous film, so those and their trends with composition are unchecked. r²SCAN and HSE06 make H a shallow donor in crystalline ZnO, In₂O₃ and β-Ga₂O₃, as H or muonium is observed to be, while DD-PBE0 and HISS put its (+1/−1) level 0.3 eV under β-Ga₂O₃'s conduction edge. In dense amorphous InGaZnO₄ each method makes the lowest H⁺ stabler than the lowest H⁻ up to the conduction edge, in all eight cells, and in HSE06 no neutral atom was stable at any of 58 sites, as measured carriers and muons imply. A hydroxyl beside two trapped electrons, which was searched after that check, is stabler than the cell's lowest H⁺ at the edge in one of them in DD-PBE0 and HISS, and in none in r²SCAN or HSE06. With no bar set, H⁻'s filled level there (at the 50 or so sites where it stood out from the valence band) was on average 27% shallower in HSE06 than a measured state that grows with H but may be OH's, and 3 to 6% deeper in HISS and DD-PBE0. Five of hydrogen's harmonic wavenumbers in crystalline ZnO and In₂O₃ were 5.3% from measured ones in r²SCAN (root mean square, with the stretches' anharmonicity taken out), which just misses our bar of 5%. HSE06's gap of amorphous InGaZnO₄ is 21% under measured ones, and DD-PBE0's and HISS's are 8 to 9% over.", "cell": {"atoms": "In28 Ga14 Zn28 O91", "side_Å": 12.62, "film's_density_g/cm³": 6.03}, "site": "cell 3, site 140, an O that was chosen at random, apart from its cell's others", "cell's_gap_eV": {"r²SCAN": 1.2, "HSE06": 2.32, "DD-PBE0": 3.15, "HISS": 3.23, "HSE06, relaxed": 2.36}, "calculated_static_permittivity_in_the_correction": 13.2, "charges": [{"charge": "+1", "starting_structures": "55, of which 11 went to another place or bonding", "hydrogen_is": "a hydroxyl", "hydrogen": [{"nearest_O_Å": 0.979, "next_O_Å": 1.67, "between_those_O_Å": 2.58, "nearest_O's_metals": "Zn at 1.94 Å (4 O), In at 2.06 Å (5 O)", "Bader_charge_e": 0.61}], "from_the_chosen_site_Å": 3.22, "film's_change": {"furthest_move": "O by 0.82 Å", "move_over_0.5_Å": "1 O, 2 Zn and 1 In", "bonds_broken": "1 In–O and 2 Zn–O", "bonds_made": "2 In–O and 2 Zn–O"}, "atoms_within_3.5_Å_xyz": "H 0.00 0.00 0.00; O -0.26 0.01 0.94; O 0.61 0.69 -1.39; Zn -1.67 1.30 1.24; Zn 1.17 2.19 -0.08; Zn 2.24 -0.51 -1.00; In -0.38 -1.82 1.87; In -1.66 0.21 -2.12; O 1.55 -2.28 -0.52; O -2.91 0.73 -0.34; O -0.36 2.83 1.10; O 2.10 1.78 1.64; O -1.47 -1.96 -2.08; O -2.34 -2.12 1.02; Zn 2.58 -0.02 2.18", "H's_wavenumbers_cm⁻¹": [3381, 1011, 790], "formation_energy_eV": {"r²SCAN": -1.14, "HSE06": -0.98, "DD-PBE0": -0.62, "HISS": -0.53}, "of_which_the_images'_correction_in_r²SCAN_eV": 0.08}, {"charge": "0", "searched_without": "any start from the hydroxyl beside trapped electrons, which with one electron may be a form too, and the lowest", "starting_structures": "2, of which 2 gave electrons to the conduction band", "no_form": "r²SCAN found none here, and the hybrids weren't tried."}, {"charge": "−1", "searched_as": "H⁻ on metal", "starting_structures": "45, of which 13 gave electrons to the conduction band and 6 went to another place or bonding", "hydrogen_is": "H on metal", "hydrogen": [{"nearest_O_Å": 2.476, "its_metals": "Zn at 1.54 Å (3 O), Zn at 1.94 Å (4 O)", "Bader_charge_e": -0.41}], "from_the_chosen_site_Å": 3.39, "film's_change": {"furthest_move": "O by 1.06 Å", "move_over_0.5_Å": "1 O and 1 Zn", "bonds_broken": "2 Zn–O", "bonds_made": "2 Zn–O"}, "atoms_within_3.5_Å_xyz": "H 0.00 0.00 0.00; Zn 0.78 0.19 1.31; Zn 1.06 -0.52 -1.54; Zn -1.24 1.59 -1.05; O 0.18 -2.23 -1.06; O 0.29 1.10 -2.24; O -2.28 -0.07 -1.21; In -1.72 -2.03 -0.20; O -0.74 0.71 2.60; O -0.83 -2.14 1.77; O 2.80 -0.55 -0.51; O -0.63 2.85 0.35; O 2.11 1.82 1.03; Zn 1.73 -2.78 0.08; Ga -1.21 2.38 2.04; O 1.73 -0.32 2.92", "H's_wavenumbers_cm⁻¹": [1864, 765, 661], "highest_filled_Kohn–Sham_level_with_over_8%_on_H,_where_near_or_over_the_valence_edge_eV": {"r²SCAN": -0.65, "HSE06": -1.58, "DD-PBE0": -2.4, "HISS": -2.38, "HSE06, relaxed": -1.66}, "formation_energy_eV": {"r²SCAN": 1.34, "HSE06": 1.21, "DD-PBE0": 0.85, "HISS": 0.89, "HSE06, relaxed": 1.15}, "of_which_the_images'_correction_in_r²SCAN_eV": 0.11, "to_add_for_a_free_energy_eV": {"for its H, against 0.05 bar of H₂": {"100 °C": 0.32}}}, {"charge": "−1", "searched_as": "a hydroxyl beside two trapped electrons", "starting_structures": "99, of which 70 gave electrons to the conduction band, 4 trapped their charge elsewhere in the film and 4 went to another place or bonding", "hydrogen_is": "a hydroxyl", "hydrogen": [{"nearest_O_Å": 1.004, "next_O_Å": 1.65, "between_those_O_Å": 2.64, "nearest_O's_metals": "Zn at 1.96 Å (3 O), Ga at 1.96 Å (5 O), Zn at 2.24 Å (5 O)", "Bader_charge_e": 0.62}], "trapped_electrons": {"of_the_highest_filled_level": "Zn with 3 O has 14% (and gains 0.45 e), Zn with 3 O has 12% (and gains 0.33 e), In with 4 O has 11% (and gains 0.43 e)", "closest_of_those_metals": "Zn–Zn at 2.46 Å, against 2.92 in the perfect film"}, "from_the_chosen_site_Å": 2.82, "film's_change": {"furthest_move": "O by 3.19 Å", "move_over_0.5_Å": "3 O, 1 In and 1 Zn", "bonds_broken": "2 In–O and 2 Zn–O", "bonds_made": "3 In–O, 1 Ga–O and 1 Zn–O"}, "atoms_within_3.5_Å_xyz": "H 0.00 0.00 0.00; O -0.92 -0.38 0.08; O 1.45 0.79 0.13; Ga -1.89 1.01 1.06; Zn -0.72 -2.23 0.70; O -1.34 2.00 -0.52; Zn -1.89 0.49 -1.74; Zn 0.56 2.58 -0.47; O 0.72 -1.59 2.07; O -0.39 -0.07 -2.87; Zn 0.37 -1.71 -2.32; Ga 2.78 0.10 -0.95; O 2.11 -1.70 -1.33; In 2.30 -0.05 1.97; O -0.58 -2.99 -1.14; O -2.27 -0.44 2.33; O -1.18 2.34 2.24", "H's_wavenumbers_cm⁻¹": [2951, 1240, 1005], "trapped_electrons'_Kohn–Sham_level_eV": {"r²SCAN": -0.46, "HSE06": -1.11, "DD-PBE0": -1.89, "HISS": -1.7, "HSE06, relaxed": -1.12}, "formation_energy_eV": {"r²SCAN": 1.21, "HSE06": 1.21, "DD-PBE0": 0.88, "HISS": 1.23, "HSE06, relaxed": 1.17}, "of_which_the_images'_correction_in_r²SCAN_eV": 0.09, "relaxed_at_+1,_in_r²SCAN_at_the_lower_cutoff": {"over_the_form_given_at_+1_eV": 2.08, "film's_furthest_atom_from_its_first_place_Å": 3.35}}], "level_(+1/−1)_from_the_conduction_edge_eV": {"r²SCAN": 1.17, "HSE06": 1.1, "DD-PBE0": 0.74, "HISS": 0.71}, "that_level_with_each_form_at_−1_eV": {"searched as H⁻ on metal": {"r²SCAN": 1.24, "HSE06": 1.1, "DD-PBE0": 0.74, "HISS": 0.71}, "searched as a hydroxyl beside two trapped electrons": {"r²SCAN": 1.17, "HSE06": 1.1, "DD-PBE0": 0.75, "HISS": 0.88}}, "stable_charge_at_the_conduction_edge,_before_any_hop": {"r²SCAN": "+1", "HSE06": "+1", "DD-PBE0": "+1", "HISS": "+1"}, "those_methods_agree_on_it": true, "notes": ["At charge +1, relaxing in HSE06 led to another structure, with a move of 0.5 Å, so that has no value.", "In the first form at −1, the film doesn't go back once the defect is undone, but in r²SCAN stays 0.08 eV over where it began.", "In the second form at −1, the film doesn't go back once the defect is undone, but in r²SCAN stays 1.61 eV over where it began."], "note_on_the_runs": "A run of rough relaxations has up to four, with the time of all and the steps of the longest.", "run_times": ["rough r²SCAN relaxations of a search, in our DFT code, 31 runs (161 to 162 atoms): 42 to 462 s each on 8 vCPUs (AMD EPYC).", "relaxations with a learned potential, and not DFT, 2 runs (162 atoms): 3 to 5 s each on one shared H100.", "r²SCAN relaxation and single point, in our DFT code, 7 runs (161 to 162 atoms): 182 to 500 s each on 8 vCPUs (AMD EPYC, Intel Xeon).", "single points in HSE06, DD-PBE0, HISS, with the search for lower states, in our DFT code, 3 runs (161 to 162 atoms): 42 to 58 s each on one H200.", "HSE06 relaxation and single point, in our DFT code, 3 runs (161 to 162 atoms): 19 to 38 s each on one H200.", "r²SCAN force constants by finite differences, in our DFT code, 3 runs (162 atoms): 252 to 700 s each on 8 vCPUs (AMD EPYC, Intel Xeon).", "the molecule H₂ in each method, in our DFT code (2 atoms): 104 s on one H200.", "rough r²SCAN relaxations of a search, in our DFT code, 27 runs (161 to 162 atoms): 158 to 1,601 s each on 4 vCPUs (AMD EPYC, Intel Xeon).", "single points in HSE06, DD-PBE0, HISS, with the search for lower states, in our DFT code (162 atoms): 60 s on one H100.", "HSE06 relaxation and single point, in our DFT code (162 atoms): 40 s on one H100.", "single points in r²SCAN, HSE06, DD-PBE0, HISS, with the search for lower states, in our DFT code (161 atoms): 119 s on one H200.", "single points in HSE06, with the search for lower states, in our DFT code (161 atoms): 34 s on one H200."]}